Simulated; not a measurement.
{"formula": "Bi2Se4Cl7", "space_group": "P-1", "property": "relaxed structure and formation energy", "method": {"name": "r²SCAN+rVV10", "program": "dft", "known_error": "On layered crystals in our tests, it missed measured formation enthalpies by 0.08 eV per atom and volumes by 1.9% on average. Its competing phases and elements may have used any of our builds. Put on one zero, their energies agreed within 0.13 meV per atom in nine of ten, but about one magnetic run in fifty ended in another state."}, "notes": ["A learned potential took the relaxation's first steps, and DFT finished it. No distortion of lower symmetry was looked for, except any that an order of spins or orbitals brings, so the crystal may be unstable against one.", "The values with spin–orbit coupling rest on a further run, with no atom moved. All the others leave it out. In our tests on four compounds of Pb, formation energies lay 0.12 eV per atom below measured enthalpies on average without the coupling, and 0.03 below with it.", "The hull is built from a list of measured and predicted phases of these elements, in the same method. Most of those were relaxed by a learned potential and then loosely by DFT, which in a few left the potential's cell as it was.", "Without spin–orbit coupling, which lowers free atoms of Tl, Pb, Bi and Po, the cohesive energy is too high.", "A label such as Bi1 counts that element's sites, in the structure's order.", "The formation energy is relative to rhombohedral Bi, trigonal Se and Cl₂ molecules.", "Our list of phases has no other structure of this formula, so none was compared."], "caution": "Some of these results are doubtful; see the notes after them.", "structure": {"cell": {"a": 10.363, "b": 11.641, "c": 13.467, "alpha": 75.8, "beta": 85.77, "gamma": 68.82}, "sites": [["Bi", "2i", -0.0066, 0.1664, 0.1937], ["Bi", "2i", 0.2156, 0.9657, 0.5042], ["Bi", "2i", 0.323, 0.9436, 0.0085], ["Bi", "2i", 0.3633, 0.1638, 0.6853], ["Se", "2i", 0.0603, 0.5098, 0.3057], ["Se", "2i", 0.1269, 0.6029, 0.4184], ["Se", "2i", 0.1405, 0.6147, 0.1574], ["Se", "2i", 0.2486, 0.4522, 0.0736], ["Se", "2i", 0.3591, 0.4702, 0.4187], ["Se", "2i", 0.4, 0.307, 0.2053], ["Se", "2i", 0.4036, 0.5869, 0.2618], ["Se", "2i", 0.4589, 0.5724, 0.8185], ["Cl", "2i", 0.0269, 0.9301, 0.3916], ["Cl", "2i", 0.0933, 0.5934, 0.8416], ["Cl", "2i", 0.1291, 0.2031, 0.0268], ["Cl", "2i", 0.1675, 0.1161, 0.7993], ["Cl", "2i", 0.1726, 0.8992, 0.1649], ["Cl", "2i", 0.1943, 0.7649, 0.6293], ["Cl", "2i", 0.1987, 0.1524, 0.3016], ["Cl", "2i", 0.207, 0.2333, 0.5258], ["Cl", "2i", 0.2419, 0.7807, 0.934], ["Cl", "2i", 0.2953, 0.4022, 0.6757], ["Cl", "2i", 0.3942, 0.7962, 0.4138], ["Cl", "2i", 0.4343, 0.9261, 0.6256], ["Cl", "2i", 0.4606, 0.0198, 0.1332], ["Cl", "2i", 0.473, 0.2647, 0.9234]], "relaxed_in": "r²SCAN+rVV10", "before_relaxation": {"source": "a calculated one from the Materials Project", "space_group": "P-1", "cell": {"a": 10.55, "b": 11.85, "c": 13.662, "alpha": 75.61, "beta": 85.66, "gamma": 68.58}, "sites": [["Bi", "2i", 0.0004, 0.1628, 0.1937], ["Bi", "2i", 0.2137, 0.9623, 0.5053], ["Bi", "2i", 0.3227, 0.9416, 0.0086], ["Bi", "2i", 0.3642, 0.1594, 0.6826], ["Se", "2i", 0.062, 0.5127, 0.2986], ["Se", "2i", 0.1233, 0.6038, 0.4113], ["Se", "2i", 0.1458, 0.6136, 0.1539], ["Se", "2i", 0.2554, 0.4523, 0.0739], ["Se", "2i", 0.3514, 0.4709, 0.417], ["Se", "2i", 0.3982, 0.3065, 0.2069], ["Se", "2i", 0.4046, 0.5817, 0.2635], ["Se", "2i", 0.4598, 0.5792, 0.8116], ["Cl", "2i", 0.0291, 0.9291, 0.3938], ["Cl", "2i", 0.0889, 0.6005, 0.8418], ["Cl", "2i", 0.133, 0.1982, 0.0289], ["Cl", "2i", 0.1723, 0.121, 0.7979], ["Cl", "2i", 0.175, 0.8984, 0.1636], ["Cl", "2i", 0.1891, 0.7693, 0.6313], ["Cl", "2i", 0.2011, 0.148, 0.3023], ["Cl", "2i", 0.2084, 0.2301, 0.5267], ["Cl", "2i", 0.233, 0.7916, 0.928], ["Cl", "2i", 0.2975, 0.3924, 0.6785], ["Cl", "2i", 0.3944, 0.7975, 0.418], ["Cl", "2i", 0.427, 0.9242, 0.6273], ["Cl", "2i", 0.4656, 0.0114, 0.1301], ["Cl", "2i", 0.4844, 0.2689, 0.9284]]}}, "values": {"formation_energy_eV_per_atom": -0.809, "energy_above_hull_meV_per_atom": 4, "cohesive_energy_eV_per_atom": 2.74, "band_gap_eV": 1.11, "gap_is_direct": false, "least_direct_gap_eV": 1.16, "density_g_per_cm3": 4.44, "volume_Å3_per_atom": 28.24, "magnetic_order": "none", "formation_energy_with_spin_orbit_eV_per_atom": -0.745, "band_gap_with_spin_orbit_eV": 1.11, "least_direct_gap_with_spin_orbit_eV": 1.15, "dimensions_of_bonding": 2, "is_polar": false, "nearest_neighbours_Å": {"Se–Se": 2.32, "Bi–Cl": 2.54}, "neighbours": {"Bi1": "7 Cl at 2.54 to 3.26 Å", "Bi2 and Bi3": "7 Cl at 2.58 to 3.18 Å", "Bi4": "6 Cl at 2.57 to 3.02 Å", "Se1, Se2, Se3, Se4, Se5, Se6, Se7 and Se8": "2 Se at 2.32 to 2.34 Å (92 to 102° apart)", "Cl1": "3 Bi (1 at 2.76, 1 at 2.80 and 1 at 3.26 Å, the nearest two 100° apart)", "Cl2, Cl10 and Cl14": "1 Bi at 2.54 to 2.58 Å", "Cl3, Cl4, Cl5, Cl6, Cl7 and Cl8": "2 Bi (1 at 2.57 to 2.60 and 1 at 3.01 to 3.18 Å) (100 to 111° apart)", "Cl9 and Cl11": "2 Bi at 2.65 to 2.89 Å (121 to 130° apart)", "Cl12": "2 Bi at 2.73 and 2.89 Å (103° apart)", "Cl13": "3 Bi (1 at 2.76, 1 at 2.92 and 1 at 3.02 Å)"}, "lowest_mixture_of_other_formulas": [{"formula": "Bi2Se2Cl7", "space_group": "P4/n", "share_of_atoms": 0.846, "formation_energy_eV_per_atom": -0.961, "structure_is_from": "the Materials Project"}, {"formula": "Se", "share_of_atoms": 0.154}], "energy_above_that_mixture_meV_per_atom": 4}, "notes_on_the_results": {"notes": ["Through its 6 to 7 Cl, each Bi shares edges with 2 to 4 Bi, and corners with 1 to 2 Bi. That count leaves out Se.", "The strongest bonds, judged by their lengths, form layers and separate Se₈ groups, and the shortest contact between those is Se–Cl at 3.11 Å.", "The relaxed crystal is itself among the listed phases, one from the Materials Project, and the Materials Project or the COD lists a sample in its space group.", "No moments survive from a start with parallel spins.", "The band gap is indirect, from the zone-boundary point k = (0.5, 0, −0.5) to the zone-boundary point k = (0, 0.5, 0.5). The least direct gap lies at a point near k = (0.08, −0.25, 0.22). Here k is in the reciprocal axes of the conventional cell.", "Spin–orbit coupling narrows the gap in r²SCAN+rVV10 little, if at all. In our tests on such compounds of Pb, Bi or Po, that gap was typically 20 to 30% narrower than HSE06's, which may itself be too wide."]}, "run_times": {"relaxation_and_ground_state": ["The learned potential PET-MAD, first guess at the structure, which DFT may not use (52 atoms): 17 s on 4 vCPUs (AMD EPYC).", "r²SCAN+rVV10 single point, 2 runs (52 atoms): 11 s (6 k-points) and 27 s (8 k-points, spin-polarised) on 16 vCPUs (AMD EPYC).", "r²SCAN+rVV10 relaxation, 2 runs (52 atoms): 34 s (36 k-points, 2 steps) and 2.4 min (8 k-points, 12 steps) on 16 vCPUs.", "r²SCAN+rVV10 single point with band energies, 3 runs (52 atoms, 8 k-points): from 23 s (bands at 15 k-points) to 66 s (bands at 59 k-points) on 16 vCPUs, summing to 2.3 min.", "r²SCAN+rVV10+SOC single point with band energies (52 atoms, 6 k-points, bands at 12 k-points): 61 s on 16 vCPUs (AMD EPYC).", "Together these used 1.9 vCPU-hours."]}}